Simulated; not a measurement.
{"formula": "MnPd2Au5", "space_group": "Pbam", "property": "altermagnetism and spin splitting", "method": {"name": "r²SCAN", "program": "The DFT code and BoltzTraP2 26.3.1", "known_error": "Its classing of a given order agreed with a second analysis for all 137 antiferromagnets in our tests, and r²SCAN overstated the largest splitting by 40% in the one metal that we set against photoemission (Yang et al., arXiv:2405.12575)."}, "notes": ["These values belong to the calculated collinear order, which may well not be the real one, and another order would have others.", "The remaining notes are on the crystal's structure and ground state.", "r²SCAN can give a metal moments that are too large, or that the real one lacks, and can choose the wrong order."], "caution": "Some of these results are doubtful; see the notes after them.", "values": {"is_altermagnet": true, "largest_spin_moment_within_a_sphere_μB": 4.32, "wave_type": "d", "mean_splitting_in_the_top_1_eV_of_filled_states_eV": 0.03, "mean_splitting_in_the_bottom_1_eV_of_empty_states_eV": 0.077, "largest_splitting_in_those_filled_states_eV": 0.383, "largest_spin_polarisation_of_a_current_percent": 6, "is_clearly_below_other_sorts_of_order": false, "best_other_order_less_best_altermagnet_meV_per_magnetic_atom": 3.9}, "structure": {"cell": {"a": 5.734, "b": 11.454, "c": 4.033}, "sites": [["Mn", "2a", 0, 0, 0], ["Pd", "4h", 0.2488, 0.1221, 0.5], ["Au", "2c", 0, 0.5, 0], ["Au", "4g", 0.0034, 0.2451, 0], ["Au", "4h", 0.2463, 0.8772, 0.5]], "relaxed_in": "r²SCAN", "starting_structure": "a calculated one from the Open Quantum Materials Database"}, "ground_state": {"method": "r²SCAN", "program": "dft", "energy_above_hull_meV_per_atom": 0, "magnetic_order": "antiferromagnetic"}, "notes_on_the_results": {"notes": ["In the calculated order, spins are parallel out to 5.73 Å, and opposed in all of the Mn–Mn pairs at 6.40 Å and in none at 7.01 Å. The real crystal's pattern can be another.", "It is an altermagnet, of d-wave type. No translation or inversion takes one spin's atoms to the other's, but a twofold screw rotation does. So the two spins' bands are split, with a sign that changes across two surfaces through Γ. Of the orders that were searched, the best that isn't an altermagnet lies within 4 meV per Mn of it, which is too close to rank. That compares the best order of each sort on the structure and k-points of the search's rougher runs, and so leaves out what each gains by relaxing. An order that alternates from cell to cell is no altermagnet. For each of the 7 distinct ways to double the cell, the one that is most like this order was also run, with no atom moved from this order's own relaxed structure. The lowest of those, which alternates across the (100) planes, lies 7.3 meV per Mn higher. The energy that is given for the best other order counts the lowest of the doubled cells too.", "The splittings leave out spin–orbit coupling, and are between each band and the same band of the other spin at its k-point. A mean splitting is over a mesh of 251 k-points that is skewed to keep off the planes where symmetry allows no splitting. The largest splitting found in the top 1 eV of the filled states is 0.38 eV, between −0.34 and +0.04 eV from the Fermi level, at a point near k = (0.3, 0.2, 0.37). Bands are paired in order of energy, which understates a splitting where they cross. By BoltzTraP2, at 300 K and with one relaxation time for both spins, a current is polarised by up to 6%, one way roughly along [2 1 0] and the other way roughly along [2 −1 0]. Here k is in the reciprocal axes of the conventional cell."]}, "run_times": {"this_property": ["r²SCAN single point with band energies (16 atoms, 324 k-points, bands at 125 k-points, spin-polarised): 63 s on 16 vCPUs (Intel Xeon).", "BoltzTraP2, band interpolation and Boltzmann transport for one spin (16 atoms, 7 bands, 230 irreducible k-points): 5 s on 16 vCPUs (AMD EPYC).", "r²SCAN single point, 8 runs (spin-polarised): from 31 s to 2.5 min (both of those: 32 atoms, 96 k-points) on 16 vCPUs, summing to 8.1 min.", "Together these used 2.4 vCPU-hours."]}}